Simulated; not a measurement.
{"formula": "Zn2NiSeO6", "space_group": "C2/c", "property": "orbital make-up of the electronic states", "method": {"name": "r²SCAN+U (U = 2.4 eV on Ni), with Löwdin's projections of the states", "program": "our DFT code", "known_error": "In our tests on eleven compounds of Cr to Ni, VASP's U, which acts on other orbitals than our DFT code's, gave the d states 1 to 9 points more of the valence edge, in one made the lowest empty state another band's, and moved the d states' centre up by up to 0.4 eV and the anion's p down by up to 0.6 in the five where those were compared, while another choice of orbitals often changes a share by 10 to 60% of itself."}, "notes": ["Our DFT code projects the states on free atoms' orbitals, made orthogonal by Löwdin's method, and our own script averages over energy, so counts and shares are approximate.", "A shell's centre is the mean energy of the middle 80% of its filled states, over all its element's atoms, and its marks are the means around their 10% and 90% points. Its count includes its share of the bonds, so a formally empty shell has one too.", "What a shell has below the lowest energy that is counted, as in the 2s bands of N, O and F, is left out, so its count can be short.", "In our tests against measurement (in arXiv:1505.05245 and arXiv:2007.11150), r²SCAN put the d states of Zn and Cd 1.6 to 3.2 eV too high.", "Energies are from the valence-band top, and states are counted down to −12 eV, or −17 for Zn 3d. A shell may have gaps between its marks, so its centre is a mean and needn't be a level. Weight in a distant band can pull a mark far out, and the centre too.", "The U lowers the filled states of the shell that it acts on and raises the empty ones, so these figures depend on its size.", "The shares of the highest filled and the lowest empty state are means over any states that are degenerate with them. Those within 0.3 eV can differ, since a flatter band nearby can outweigh that state.", "These states are calculated without spin–orbit coupling, which would split Se 4p.", "The remaining notes are on the crystal's structure and ground state.", "In our tests on oxides of divalent Mn or Ni, the gap in r²SCAN with a U was mostly too narrow, by up to 1.8 eV.", "r²SCAN+U can choose the wrong magnetic order, or give one to a crystal that really has none."], "caution": "Some of these results are doubtful; see the notes after them.", "values": {"filled_shells": {"Zn 3d": {"electrons_per_atom": 9.9, "centre_eV": -5.04, "lower_mark_eV": -6.2, "upper_mark_eV": -2.9}, "Ni 3d": {"electrons_per_atom": 8.2, "centre_eV": -2.58, "lower_mark_eV": -5.3, "upper_mark_eV": -0.8}, "Se 4p": {"electrons_per_atom": 1.4, "centre_eV": -7.27, "lower_mark_eV": -7.9, "upper_mark_eV": -4.0}, "O 2p": {"electrons_per_atom": 5.0, "centre_eV": -3.42, "lower_mark_eV": -7.1, "upper_mark_eV": -0.9}}, "shares_within_0.3_eV_of_the_valence_band_top_percent": {"O 2p": 72, "Ni 3d": 23, "Zn 3d": 3, "the rest": 2}, "shares_within_0.3_eV_of_the_conduction_band_bottom_percent": {"O 2p": 31, "Ni 3d": 1, "Zn 3d": 1, "the rest": 67}, "shares_of_the_highest_filled_state_percent": {"O 2p": 73, "Ni 3d": 21, "Zn 3d": 5, "the rest": 1}, "shares_of_the_lowest_empty_state_percent": {"O 2p": 26, "Ni 3d": 1, "Zn 3d": 1, "the rest": 72}, "other_spins_edge_below_the_valence_band_top_eV": 0.57, "other_spins_edge_above_the_conduction_band_bottom_eV": 0.07, "top_and_bottom_have_opposite_spins": false}, "structure": {"cell": {"a": 9.399, "b": 8.744, "c": 5.152, "beta": 96.38}, "sites": [["Zn", "8f", 0.1832, 0.0987, 0.2902], ["Ni", "4e", 0, 0.4155, 0.25], ["Se", "4e", 0, 0.76, 0.25], ["O", "8f", 0.1024, 0.2556, 0.061], ["O", "8f", 0.1089, 0.3994, 0.6245], ["O", "8f", 0.1202, 0.1017, 0.6419]], "relaxed_in": "r²SCAN+U (U = 2.4 eV on Ni)", "starting_structure": "a calculated one from the Alexandria database"}, "ground_state": {"method": "r²SCAN+U", "program": "our DFT code", "energy_above_hull_meV_per_atom": 35, "magnetic_order": "ferromagnetic", "kind_of_order_is_decided_in_this_method": false}, "notes_on_the_results": {"notes": ["The rest of the states lies in shells that aren't named, such as most elements' outer s, or in no orbital, as between the atoms. At the conduction-band bottom it is so large that the named shells are a poor description. Most metals' empty p shells aren't projected on, so their neighbours' counts and shares take in part of that weight.", "The remaining notes are on the crystal's structure and ground state.", "The magnetic order is undecided, since the lowest states are too close to rank with confidence.", "The gap depends on the order: in r²SCAN+U and on the same k-points, another state, with opposed spins and no net moment, has a gap that is 0.14 eV wider."]}, "run_times": {"this_property": ["Our DFT code, r²SCAN+U single point with density of states (20 atoms, 80 k-points, 891-point k-mesh for the density of states, spin-polarised): 64 s on 16 vCPUs (AMD EPYC)."]}}